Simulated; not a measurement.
{"formula": "Cr2Ni9Ge", "space_group": "P4/mmm", "property": "optical response and colour of a metal", "method": {"name": "r²SCAN", "program": "dft", "known_error": "In our tests on 21 metals, its reflectance near 633 nm missed the measured one by 4 percentage points in the median, but by 19 to 28 in copper, TiN and AuAl₂, and in an earlier test by 38 in VN."}, "notes": ["The spectrum is that of independent particles, without local fields or spin–orbit coupling. The free electrons' damping isn't calculated, but taken as 0.1 eV. The transitions between bands are smeared by 0.1 eV, and their lifetimes, which would smooth peaks and dips, are left out.", "A reflectance is a flat surface's at normal incidence, and the colour is that of its mirror reflection in daylight. They and ε are means over polarisations. The film is free-standing and has that mean ε, and the sunlight is AM1.5G. The sphere is far smaller than the wavelength, and a value for a range is a mean over photon energy.", "These are the figures of the magnetic order that is given, and can change much with that order. The plasma energy and colour can be far off if the moments are false.", "The lowest plasmon is taken as the first energy at which ε₁ rises through zero with an ε₂ under 2, or under 5 if that zero is sharp. The strongest peak of energy loss can lie far higher. Over 8 eV ε₁ often grazes zero, so the plasmon can be many eV wide, and another zero could have counted. Its energy hasn't been tested against measurement.", "The remaining notes are on the crystal's structure and ground state.", "r²SCAN puts the magnetic metals Cr, Fe and Co too low in energy beside many of their compounds, so one that has been made can seem unstable, most of all where that element is among its competing phases.", "r²SCAN can give a metal moments that are too large, or that the real one lacks, and can choose the wrong order."], "values": {"unscreened_plasma_energy_of_free_electrons_eV": 3.02, "least_unscreened_plasma_energy_over_polarisations_eV": 2.48, "polarisation_of_plasmon_and_onset": "across c", "lowest_plasmon_eV": 12.96, "interband_onset_eV": null, "reflectance_percent": {"450 nm": 60, "550 nm": 65, "633 nm": 67, "650 nm": 67}, "permittivity_at_633_nm": {"ε1": -11, "ε2": 31}, "interband_ε2": {"0.5 eV": 109, "0.75 eV": 56, "1 eV": 49, "1.25 eV": 44, "1.5 eV": 43, "2 eV": 29, "3 eV": 16, "5 eV": 6.2}, "plasmonic_quality_−ε1/ε2_at_633_nm": 0.34, "colour_CIELAB": {"L*": 85, "a*": -1, "b*": 4, "C*": 4}, "sunlight_absorbed_by_an_opaque_piece_percent": 34, "daylight_through_a_10_nm_film_percent": 16, "width_of_hyperbolic_range_eV": 0.0, "absorption_of_a_small_sphere_in_water_um2_per_um3": {"400 to 700 nm": 12, "700 to 1350 nm": 3.3}, "mean_interband_ε2_from_800_to_2500_nm": 54}, "structure": {"cell": {"a": 3.53, "c": 10.583}, "sites": [["Cr", "2g", 0, 0, 0.334], ["Ni", "1c", 0.5, 0.5, 0], ["Ni", "2e", 0, 0.5, 0.5], ["Ni", "2h", 0.5, 0.5, 0.3323], ["Ni", "4i", 0, 0.5, 0.1662], ["Ge", "1a", 0, 0, 0]], "relaxed_in": "r²SCAN", "starting_structure": "a calculated one from the Alexandria database"}, "ground_state": {"method": "r²SCAN", "program": "dft", "energy_above_hull_meV_per_atom": 22, "magnetic_order": "ferromagnetic"}, "notes_on_the_results": {"notes": ["The free electrons' plasma energy is 3.02 eV (3.3 across c and 2.5 along c). The plasmon is given for light polarised across c, where the crystal conducts best. That polarisation's ε₁ first rises through zero at 0.92 eV, but with an ε₂ of 50 that is too damped to count as a plasmon. The lowest zero that is sharp, or has little loss, is the plasmon at 12.96 eV.", "For light polarised across c, the ε₂ of the transitions between bands is already over 1 at 0.3 eV, the lowest energy that is looked at, so no onset is given. A clear window, in which it stays under 1 just above the plasmon, is looked for only where the plasmon lies under 5 eV.", "At 633 nm, depending on the polarisation, it reflects 66% across c and 70% along c, a contrast of 4 points.", "The absorption of a small sphere of it in water has no strong, clear peak between 0.5 and 5 eV, but rises to 83 μm² per μm³ by 5 eV. The sphere's plasmon needs ε₁ near −3.5 and a small ε₂.", "From 0.92 eV to 1.16 eV, ε₁ is negative for one polarisation and positive for another, and that is the widest of several such stretches. But to count as hyperbolic it has to be larger in size than ε₂ in both, and no such range is 0.05 eV wide. Within that stretch it comes nearest at 1.08 eV, where ε is 0.65 + 49i across c and −3.1 + 47i along c."]}, "run_times": {"this_property": ["r²SCAN single point with independent-particle optics (12 atoms, 784 k-points, 196-point k-mesh for the optics, 206 bands, k·p interpolation between the k-points, spin-polarised): 78 s on 16 vCPUs (AMD EPYC)."]}}